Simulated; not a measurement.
{"guest": "Ga", "face": "tetragonal MoSi₂(110)", "about": "Ga in place of Mo, from the face inwards. That bears on whether it gathers at the face of a growing film of MoSi2, or is buried in it. The face was cut from the crystal with a = 3.22, c = 7.87 Å, with Mo and Si outermost.", "method": "Plane-wave PAW DFT in VASP 6.6.1, with its usual datasets at 450 eV. rev-vdW-DF2 made the structures, from the proposals of the learned potential PET-MAD. RPBE, BEEF-vdW and r²SCAN+rVV10 are single points on those, with all lengths scaled to each one's own lattice. The face is an ideal one, in a small cell with no other defect, and energies are electronic unless they say otherwise. The slab is Mo18Si36, 11.4 Å thick with its lowest 18 atoms held, in a cell of 0.54 nm² by 24.9 Å. Its k-mesh is 3×3 for structures and 5×5 for energies, which are extrapolated from a Gaussian smearing of 0.2 eV, and have a dipole correction. The slab's runs have no spin, and each state was tested for a magnet from one start in rev-vdW-DF2. Against rev-vdW-DF2's, lengths are +0.5% in RPBE, +0.0% in BEEF-vdW, -0.5% in r²SCAN+rVV10. The guest is counted from GaH3 less 3/2 H2, in the gas, and the atom that it replaces from solid Mo, which needn't be in equilibrium with this compound.", "search": "One Mo atom was replaced in each of 3 of its planes. At each site, PET-MAD relaxed 32 starts up to 1.5 Å off the site, and DFT the lowest one or two that stayed within 2.4 Å of it and left the other atoms on theirs. Any structure in which whole planes of the film had slid was set aside, even if lower, since these values are for the unfaulted film. The guest may be lower between the atoms, on top of the face, or where a neighbour has filled the site, none of which is sought here, and nor is any barrier.", "known_errors": ["Our check against measurements, mostly quoted ones, had only lone atoms in pure metals, with no halogen and only two on a lattice site. It added the interstitials' zero-point energies. For the deepest H's energy against the enthalpy of solution in the bulk, in 14 cases (H), rev-vdW-DF2 was off by a mean 0.11 eV (24% of their mean size), and by 21% in the changes between them, which met our mark. The first figure is 42% in RPBE, 52% in BEEF-vdW and 23% in r²SCAN+rVV10. For the face's state against the deepest, beside the enthalpy of segregation, in 15 cases (C, S, Si and H), rev-vdW-DF2 was off by a mean 0.29 eV (23% of their mean size), and by 56% in the changes between them, which missed our mark. The first figure is 25% in RPBE, 25% in BEEF-vdW and 30% in r²SCAN+rVV10. Those on a lattice site were off by 0.70 eV (50%) and 0.75 eV (79%), against measurements that we had marked beforehand as weak.", "In random samples, the differences between a case's states and tops moved by a mean 0.01 eV (1% of their mean size) and at most 0.10 eV, in 174 cases, with two more k-points each way in rev-vdW-DF2. Lone atoms' formation energies then moved by a mean 0.01 eV (1% of their mean size) and at most 0.14 eV, in 171 cases. The Bader charges' grid wasn't tested.", "Our DFT code, a second code with its own datasets, differed on the energies between states and tops by a mean 0.02 eV (1% of their mean size) and at most 0.14 eV, in 122 cases, and in r²SCAN+rVV10 by a mean 0.02 eV (1% of their mean size) and at most 0.15 eV, in 122 cases. It didn't repeat the formation energies.", "On lattice sites, a larger slab moved those differences in rev-vdW-DF2 by a mean 0.11 eV (13% of their mean size) and at most 0.53 eV, in 18 cases, and the formation energies by a mean 0.09 eV (5% of their mean size) and at most 0.59 eV, in 20 cases.", "Between the atoms, a larger slab moved those differences in rev-vdW-DF2 by a mean 0.08 eV (4% of their mean size) and at most 0.37 eV, in 9 cases, and the formation energies by a mean 0.05 eV (4% of their mean size) and at most 0.20 eV, in 9 cases.", "With three times the starts, on the same potential, 1 of 119 states and 1 of 15 tops were new or over 0.05 eV lower."], "sites": [{"site_under_the_outermost_atoms_Å": 0.1, "the_guest_lies": "in the site", "formation_energy_eV": {"rev-vdW-DF2": -0.5, "RPBE": -0.02, "BEEF-vdW": -0.18, "r²SCAN+rVV10": -0.24, "range": "0.48 eV, 204% of their mean size", "signs": "too near zero to tell"}, "energy_over_that_at_4.6_Å_eV": {"rev-vdW-DF2": -3.04, "RPBE": -2.96, "BEEF-vdW": -3.07, "r²SCAN+rVV10": -3.2, "range": "0.24 eV, 8% of their mean size", "signs": "agree"}, "in_rev-vdW-DF2": {"move_off_the_site_Å": 0.17, "height_over_the_clean_face's_outermost_atoms_Å": 0.07, "nearest_neighbours_Å": {"Si": [2.7, 2.7, 2.71, 2.71, 2.71, 2.71, 2.73, 2.73], "Mo": [3.25, 3.25]}, "bader_charge_e": 0.13, "largest_move_of_a_film_atom_Å": 0.11, "it_and_its_neighbours_Å": "Ga 0.00 0.00 0.07; Si 1.35 -2.34 0.03; Si -1.35 2.34 0.02; Si -1.40 -2.31 0.03; Si -2.71 -0.05 0.03; Si 2.71 0.05 0.03; Si 1.40 2.32 0.03; Si 0.65 -1.13 -2.32; Si -0.65 1.13 -2.32; Mo -1.95 -1.12 -2.27; Mo 1.95 1.13 -2.27"}}, {"site_under_the_outermost_atoms_Å": 2.3, "the_guest_lies": "in the site", "formation_energy_eV": {"rev-vdW-DF2": 1.94, "RPBE": 2.37, "BEEF-vdW": 2.34, "r²SCAN+rVV10": 2.4, "range": "0.46 eV, 20% of their mean size", "signs": "agree"}, "energy_over_that_at_4.6_Å_eV": {"rev-vdW-DF2": -0.61, "RPBE": -0.57, "BEEF-vdW": -0.55, "r²SCAN+rVV10": -0.56, "range": "0.06 eV, 10% of their mean size", "signs": "agree"}, "in_rev-vdW-DF2": {"move_off_the_site_Å": 0.62, "height_over_the_clean_face's_outermost_atoms_Å": -1.69, "nearest_neighbours_Å": {"Si": [2.66, 2.66, 2.72, 2.72, 2.73, 2.73, 2.73, 2.73, 3.09, 3.09], "Mo": [2.75, 2.75]}, "bader_charge_e": 0.24, "largest_move_of_a_film_atom_Å": 0.6, "it_and_its_neighbours_Å": "Ga 0.00 0.00 -1.69; Si -0.68 1.18 0.59; Si 0.68 -1.18 0.59; Si -1.33 2.31 -2.21; Si 1.33 -2.31 -2.21; Si -2.66 -0.04 -2.27; Si -1.37 -2.28 -2.27; Si 1.37 2.28 -2.27; Si 2.66 0.04 -2.27; Mo 1.96 1.13 -0.12; Mo -1.96 -1.13 -0.12; Si 0.63 -1.09 -4.51; Si -0.63 1.09 -4.51"}}, {"site_under_the_outermost_atoms_Å": 4.6, "the_guest_lies": "in the site", "formation_energy_eV": {"rev-vdW-DF2": 2.54, "RPBE": 2.93, "BEEF-vdW": 2.89, "r²SCAN+rVV10": 2.96, "range": "0.42 eV, 15% of their mean size", "signs": "agree"}, "in_rev-vdW-DF2": {"move_off_the_site_Å": 0.33, "height_over_the_clean_face's_outermost_atoms_Å": -4.23, "nearest_neighbours_Å": {"Si": [2.6, 2.6, 2.69, 2.69, 2.69, 2.69, 2.69, 2.69, 2.92, 2.92], "Mo": [2.96, 2.96]}, "bader_charge_e": 0.24, "largest_move_of_a_film_atom_Å": 0.26, "it_and_its_neighbours_Å": "Ga 0.00 0.00 -4.23; Si -0.67 1.16 -2.00; Si 0.67 -1.16 -2.00; Si 1.38 2.29 -4.54; Si 2.67 0.04 -4.54; Si -1.34 2.32 -4.51; Si -2.67 -0.05 -4.54; Si 1.34 -2.32 -4.51; Si -1.38 -2.29 -4.54; Si -0.64 1.10 -6.86; Si 0.64 -1.11 -6.86; Mo 1.94 1.12 -2.29; Mo -1.94 -1.12 -2.29"}}], "run_times": ["rev-vdW-DF2 single points on a crystal at several volumes in VASP, 2 runs (1 to 3 atoms): 353 to 444 s each on 16 vCPUs (AMD EPYC).", "RPBE single points on a crystal at several volumes in VASP, 2 runs (1 to 3 atoms): 25 to 72 s each on 16 vCPUs (AMD EPYC).", "BEEF-vdW single points on a crystal at several volumes in VASP, 2 runs (1 to 3 atoms): 420 to 454 s each on 16 vCPUs (AMD EPYC).", "r²SCAN+rVV10 single points on a crystal at several volumes in VASP, 2 runs (1 to 3 atoms): 94 to 568 s each on 16 vCPUs (AMD EPYC).", "a search with the learned potential PET-MAD, 4 runs (54 atoms): 49 to 52 s each on 16 vCPUs (AMD EPYC, Intel Xeon).", "rev-vdW-DF2 relaxation of a slab in VASP, with the learned potential PET-MAD choosing the steps, 5 runs (54 atoms): 353 to 815 s each on 16 vCPUs (AMD EPYC, Intel Xeon).", "rev-vdW-DF2 single point on a slab in VASP, with Bader's charges by critic2, 4 runs (54 atoms): 416 to 703 s each on 16 vCPUs (AMD EPYC, Intel Xeon).", "RPBE, BEEF-vdW and r²SCAN+rVV10 single points on a slab in VASP, 4 runs (54 atoms): 1,928 to 3,309 s each on 16 vCPUs (AMD EPYC, Intel Xeon).", "rev-vdW-DF2 test for spin in VASP, 4 runs (54 atoms): 1,124 to 5,185 s each on 16 vCPUs (AMD EPYC).", "rev-vdW-DF2 relaxation of a molecule, and its single points in four functionals, in VASP, 2 runs (2 to 4 atoms): 132 to 321 s each on 16 vCPUs (AMD EPYC)."]}